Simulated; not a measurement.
{"formula": "Cs3PtH5", "space_group": "P4/mbm", "property": "refractive index and optical absorption", "method": {"name": "r²SCAN by independent particles, moved to HSE06's gap, without excitons, local fields, phonons or spin–orbit coupling", "program": "dft", "known_error": "In our tests on 54 crystals with direct gaps over 1.2 eV, it missed the refractive index measured below the gap by 3% on average, while Abbe numbers were about a quarter too high, and absorption near the edge was often only half the measured."}, "notes": ["If p, d or f levels of Pt form a band edge, spin–orbit coupling mixes them, which can brighten a weak or forbidden transition, though not one that parity forbids, and can shrink the spread between polarisations.", "The onsets share the error of HSE06's gap. In our tests on nine compounds of Pd, Pt or Ir without moments, none an oxide, fluoride or chloride, HSE06 missed the measured gap by 0.3 eV on average, either way.", "The remaining notes are on the crystal's structure and ground state.", "The gap in r²SCAN is typically 20 to 30% too narrow, by our tests."], "caution": "Some of these results are doubtful; see the notes after them.", "structure": {"cell": {"a": 8.142, "c": 6.247}, "sites": [["Cs", "2a", 0, 0, 0], ["Cs", "4h", 0.1842, 0.6842, 0.5], ["Pt", "2d", 0, 0.5, 0], ["H", "2b", 0, 0, 0.5], ["H", "8k", 0.3974, 0.8974, 0.1844]], "relaxed_in": "r²SCAN", "starting_structure": "a calculated one from the Materials Project"}, "values": {"refractive_index_at_long_wavelengths": 1.83, "electronic_permittivity": 3.35, "refractive_index_at_589_nm": 1.89, "refractive_index_at_589_nm_by_polarisation": {"across c": 1.89, "along c": 1.9}, "birefringence_at_long_wavelengths": 0.023, "birefringence_at_589_nm": 0.018, "abbe_number": 18, "onset_of_direct_absorption_at_1_per_μm_eV": 3.99, "onset_above_band_gap_eV": 0.94, "onset_of_direct_absorption_at_10_per_μm_eV": 4.14, "direct_absorption_at_589_nm_per_μm": 0, "efficiency_of_an_ideal_solar_cell_0.5_μm_thick_by_direct_absorption_percent": 0.3}, "ground_state": {"method": "r²SCAN", "program": "dft", "energy_above_hull_meV_per_atom": 3, "magnetic_order": "none"}, "notes_on_the_results": {"notes": ["Every transition is moved up by 0.62 eV, which makes the least direct gap 3.65 eV, as in HSE06. The band gap in HSE06 is 3.05 eV, and without phonons nothing is absorbed between the two.", "The transition across r²SCAN's least direct gap, at Z, is weak: its Kane energy 2|p|²/m is 0.47 eV, as a mean over polarisations (0.71 across c and 0.00 along c). That is summed over the 2 transitions within about 0.03 eV of the lowest. The first transition at that point whose mean Kane energy is 1 eV or more lies 0.38 eV higher.", "Direct absorption that is under 1 per μm, but can still matter in a thick piece, begins at the least direct gap of 3.65 eV.", "Some polarisation reaches 1 per μm at 3.79 eV, and at 4.05 eV all of them do, a spread of 0.25 eV. By axis, it is first reached at 3.79 eV across c and 4.05 eV along c.", "Up to 11 eV, the mean ε₂, smoothed, has peaks of 2.6 at 4.6 eV, 4.7 at 5.8 eV and 2.4 at 9.0 eV.", "Sunlight (AM1.5G) offers 1.6 mA/cm² above the band gap of 3.05 eV, of which a film 500 nm thick on a mirror, with no reflection at its front, absorbs 0.1. With only the radiative loss of a perfect absorber with that gap, a film's efficiency would be 0.3%. That counts only direct absorption. With so indirect a gap a real film also absorbs with a phonon's help, as silicon does, and could be far more efficient."]}, "run_times": {"this_property": ["HSE06 single point with band energies (18 atoms, 36 k-points, bands at 3 k-points): 1.8 min on 16 vCPUs (Intel Xeon).", "r²SCAN single point with independent-particle optics, 2 runs (18 atoms, 48 k-points): 9 s (1 k-point for the optics, 45 empty bands) and 3.7 min (87 empty bands) on 4 vCPUs (AMD EPYC).", "Together these used 45 vCPU-minutes."]}}